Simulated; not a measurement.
{"formula": "ZrVCo", "space_group": "Amm2", "property": "plasma frequency and Fermi velocity", "method": {"name": "r²SCAN", "program": "The DFT code and BoltzTraP2 26.3.1", "known_error": "In our tests on 28 metals, its plasma frequencies missed the measured ones by 13% in the median and were mostly too high, most of all in the magnets Fe and FeSn, at 1.7 and 2.6 times the measured."}, "notes": ["BoltzTraP2 interpolated the bands from 766 irreducible k-points. The sums over the Fermi surface are at 300 K, without spin–orbit coupling. The plasma frequency is Drude's, unscreened. All electrons are taken to have one mean free path λ, which isn't calculated. Correlations that make electrons heavier are left out.", "These are the figures of the magnetic order that is given, and can change much with that order.", "The remaining notes are on the crystal's structure and ground state.", "r²SCAN puts the magnetic metals Cr, Fe and Co too low in energy beside many of their compounds, so one that has been made can seem unstable, most of all where that element is among its competing phases.", "r²SCAN can give a metal moments that are too large, or that the real one lacks, and can choose the wrong order."], "structure": {"cell": {"a": 8.353, "b": 5.126, "c": 8.482}, "sites": [["Zr", "4c", 0.1969, 0, 0], ["Zr", "4c", 0.3175, 0, 0.3372], ["V", "2a", 0, 0, 0.496], ["V", "2b", 0.5, 0, 0.8155], ["V", "4d", 0, 0.2475, 0.2515], ["Co", "4c", 0.2522, 0, 0.6684], ["Co", "4e", 0.5, 0.2443, 0.0735]], "relaxed_in": "r²SCAN", "starting_structure": "a calculated one from the Materials Project"}, "values": {"plasma_frequency_eV": 1.25, "rms_fermi_velocity_1e5_m_per_s": 1.08, "resistivity_times_mean_free_path_1e-16_ohm_m2": 37.3, "lowest_plasma_frequency_eV": 1.14, "highest_plasma_frequency_eV": 1.31, "resistivity_times_mean_free_path_along_best_axis_1e-16_ohm_m2": 33.9, "resistivity_times_mean_free_path_along_worst_axis_1e-16_ohm_m2": 45.4}, "ground_state": {"method": "r²SCAN", "program": "dft", "energy_above_hull_meV_per_atom": 69, "magnetic_order": "antiferromagnetic"}, "notes_on_the_results": {"notes": ["The plasma frequency is 1.31 eV along b, 1.30 along a and 1.14 along c, with a root mean square of 1.25. On their own k-mesh, these sums have 0.78 states per eV and atom at the Fermi level.", "The resistivity times λ is 33.9 × 10⁻¹⁶ Ω m² along b, 34.5 along a and 45.4 along c, with a harmonic mean of 37.3.", "The remaining notes are on the crystal's structure and ground state.", "Another structure of this formula, one from the Materials Project in space group Amm2 too but with its atoms arranged differently, lies 7 meV per atom below the crystal."]}, "run_times": {"this_property": ["r²SCAN single point with band energies, 12 runs (24 atoms, 240 k-points, spin-polarised): from 2.9 min (bands at 42 k-points) to 8.8 min (bands at 160 k-points) on 16 vCPUs (Intel Xeon), summing to 66 min.", "BoltzTraP2, band interpolation and Boltzmann transport, 4 runs (24 atoms, 32 bands): from 5 s (42 irreducible k-points) to 11 s (766 irreducible k-points) on 4 vCPUs (AMD EPYC), summing to 28 s.", "Together these used 18 vCPU-hours."]}}